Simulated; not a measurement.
{"formula": "Ca2TeF2", "space_group": "I4/mmm", "property": "band gap under pressure", "method": {"name": "r²SCAN, from cells of slightly less and more volume with the shape and atoms relaxed, at 0 K", "program": "dft", "known_error": "In our tests of r²SCAN on nine mostly stiff crystals without moments, the gap's dE/d ln V was on average 1.0 eV from the measured one and its dE/dP 7 meV per GPa, though a soft crystal's error per GPa can be many times that."}, "notes": ["The slopes leave out spin–orbit coupling, which can change them.", "The remaining notes are on the crystal's structure and ground state.", "The gap in r²SCAN is typically 20 to 30% too narrow, by our tests."], "caution": "Some of these results are doubtful; see the notes after them.", "values": {"gap_slope_with_pressure_meV_per_GPa": 14.5, "gap_slope_with_log_volume_eV": -0.86, "least_direct_gap_slope_with_log_volume_eV": -0.86, "hydrostatic_bulk_modulus_GPa": 59.2}, "structure": {"cell": {"a": 3.957, "c": 12.455}, "sites": [["Ca", "4e", 0, 0, 0.351], ["Te", "2a", 0, 0, 0], ["F", "4d", 0, 0.5, 0.25]], "relaxed_in": "r²SCAN", "starting_structure": "a calculated one from the Alexandria database"}, "ground_state": {"method": "r²SCAN", "program": "dft", "energy_above_hull_meV_per_atom": 42, "band_gap_eV": 2.03, "band_gap_with_spin_orbit_eV": 2.01, "magnetic_order": "none"}, "notes_on_the_results": {"notes": ["With 2% less and more volume (steps of 0.02 in ln V), and the shape and atoms relaxed, the pressure changes by +1.24 and −1.13 GPa, which is a bulk modulus of 59.2 GPa. Each 1% of volume changes a by 0.31% and c by 0.37%.", "The r²SCAN gap changes by +18 meV when squeezed and by −16 meV when stretched, so dE/d ln V is −0.86 eV and dE/dP is 14.5 meV per GPa.", "The least direct gap changes by +16 meV when squeezed and by −18 meV when stretched, so its dE/d ln V is −0.86 eV and its dE/dP is 14.5 meV per GPa.", "A slope of under 1 eV in the volume is within the method's error, so even its sign is unsure."]}, "run_times": {"this_property": ["r²SCAN relaxation in a fixed cell, 5 runs (5 atoms, 400 k-points): from 6 s to 7 s (both of those: 2 steps) on 4 vCPUs (AMD EPYC), summing to 33 s.", "r²SCAN single point with band energies, 3 runs (5 atoms, 100 k-points): from 5 s (bands at 50 k-points) to 6 s (bands at 40 k-points) on 4 vCPUs (AMD EPYC), summing to 16 s.", "Together these used 3.3 vCPU-minutes."]}}